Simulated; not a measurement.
{"formula": "Ir2CuZn8", "space_group": "Immm", "property": "electric field gradients and quadrupole couplings", "method": {"name": "r²SCAN", "program": "dft", "known_error": "These runs use's own PAW data, which differ from the ground state's."}, "notes": ["The gradients are for atoms at rest. Vzz is the tensor's principal value of largest size. A coupling is the size of eQVzz/h, for the isotope's tabulated quadrupole moment Q (Stone, IAEA, INDC(NDS)-0833, 2021). A site's number counts its element's sites in the structure's order.", "Spin–orbit coupling is left out, which can move the gradients at and beside Ir. In our tests it moved some heavy elements' by next to nothing, and Bi's in Bi₂Se₃ by over half."], "caution": "Some of these results are doubtful; see the notes after them.", "structure": {"cell": {"a": 4.149, "b": 7.061, "c": 10.606}, "sites": [["Ir", "4i", 0, 0, 0.2835], ["Cu", "2a", 0, 0, 0], ["Zn", "4h", 0, 0.178, 0.5], ["Zn", "4j", 0.5, 0, 0.1339], ["Zn", "8l", 0, 0.2991, 0.1484]], "relaxed_in": "r²SCAN", "starting_structure": "a calculated one from the Alexandria database"}, "values": {"sites": {"Ir": {"Vzz_1e21_V_per_m2": 12.4, "asymmetry": 0.98, "isotope": "191Ir", "quadrupole_coupling_size_MHz": 245, "highest_NQR_line_MHz": 141}, "Cu": {"Vzz_1e21_V_per_m2": -2.39, "asymmetry": 0.79, "isotope": "63Cu", "quadrupole_coupling_size_MHz": 12.7, "highest_NQR_line_MHz": 7.0}, "Zn1": {"Vzz_1e21_V_per_m2": -7.15, "asymmetry": 0.34, "isotope": "67Zn", "quadrupole_coupling_size_MHz": 21.1, "highest_NQR_line_MHz": 6.19}, "Zn2": {"Vzz_1e21_V_per_m2": 8.22, "asymmetry": 0.45, "isotope": "67Zn", "quadrupole_coupling_size_MHz": 24.2, "highest_NQR_line_MHz": 7.02}, "Zn3": {"Vzz_1e21_V_per_m2": 4.01, "asymmetry": 0.16, "isotope": "67Zn", "quadrupole_coupling_size_MHz": 11.8, "highest_NQR_line_MHz": 3.53}}}, "ground_state": {"method": "r²SCAN", "program": "dft", "energy_above_hull_meV_per_atom": 82, "magnetic_order": "none"}, "notes_on_the_results": {"notes": ["By Löwdin's projections in the DFT code, Ir's d orbitals hold 8.69 electrons, and dxy + dx²−y² − (dxz + dyz)/2 − dz² is −0.07, with z along the axis of Vzz. These counts move charge from anions to cations, so they compare only between sites with like neighbours, and to about 0.03 electron. A positive imbalance makes Vzz more positive, but uneven p orbitals, which aren't counted, often outweigh it.", "The gradient at Ir is less sure than the known error says.", "At Cu, Zn1, Zn2 and Zn3, a coarser mesh of k-points may change the gradient by up to a quarter, or by 0.04 × 10²¹ V/m² where it is small.", "Where the asymmetry is near 1, Vzz's sign and axis say little."]}, "run_times": {"this_property": ["r²SCAN single point with electric field gradients (11 atoms, 1,215 k-points): 86 s on 4 vCPUs (Intel Xeon).", "r²SCAN single point with electric field gradients on a coarser k-mesh as a check (11 atoms, 576 k-points): 57 s on 4 vCPUs (Intel Xeon).", "r²SCAN single point (11 atoms, 576 k-points): 64 s on 4 vCPUs (Intel Xeon).", "Together these used 14 vCPU-minutes."]}}